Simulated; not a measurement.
{"formula": "CuMn2Fe3(PO4)6", "space_group": "P1", "property": "band gap and magnetic moments under pressure", "method": {"name": "r²SCAN+U (U = 1.7 eV on Mn and 2.5 eV on Fe), from cells of slightly less and more volume with the shape and atoms relaxed, at 0 K", "program": "dft", "known_error": "In our tests of r²SCAN on nine mostly stiff crystals without moments, the gap's dE/d ln V was on average 1.0 eV from the measured one and its dE/dP 7 meV per GPa, though a soft crystal's error per GPa can be many times that, and those tests say nothing of a magnet's slopes."}, "notes": ["The remaining notes are on the crystal's structure and ground state.", "r²SCAN binds monovalent Cu in oxides too weakly against divalent Cu and the metal, by about 0.1 eV for each Cu atom in our test against measurement. So it makes Cu₂O unstable against CuO and Cu, though the real one is stable.", "r²SCAN+U can choose the wrong magnetic order, or give one to a crystal that really has none.", "With a U, an order of the d orbitals can distort a crystal far more than it really does."], "caution": "The crystal's structure or ground state is in some doubt; see the notes after the results.", "structure": {"cell": {"a": 8.196, "b": 8.207, "c": 8.537, "alpha": 93.37, "beta": 117.77, "gamma": 116.98}, "sites": [["Cu", "1a", 0, 0, 0], ["Mn", "1a", 0.3002, 0.3636, 0.6624], ["Mn", "1a", 0.3004, 0.8662, 0.1602], ["Fe", "1a", 0.0024, 0.5059, 0.4999], ["Fe", "1a", 0.6003, 0.7272, 0.3233], ["Fe", "1a", 0.601, 0.2245, 0.8262], ["P", "1a", 0.0892, 0.9261, 0.6977], ["P", "1a", 0.0965, 0.4074, 0.9131], ["P", "1a", 0.5041, 0.3191, 0.4124], ["P", "1a", 0.5141, 0.8048, 0.632], ["P", "1a", 0.7775, 0.1086, 0.1958], ["P", "1a", 0.828, 0.6223, 0.1282], ["O", "1a", 0.0061, 0.7792, 0.1011], ["O", "1a", 0.1035, 0.7622, 0.6283], ["O", "1a", 0.1306, 0.2538, 0.984], ["O", "1a", 0.1342, 0.9282, 0.8952], ["O", "1a", 0.1441, 0.423, 0.7549], ["O", "1a", 0.2643, 0.6125, 0.0729], ["O", "1a", 0.2741, 0.1302, 0.725], ["O", "1a", 0.3282, 0.5982, 0.6006], ["O", "1a", 0.3376, 0.1151, 0.2536], ["O", "1a", 0.4594, 0.3057, 0.572], ["O", "1a", 0.469, 0.8057, 0.4359], ["O", "1a", 0.4728, 0.4744, 0.3438], ["O", "1a", 0.5052, 0.9675, 0.7103], ["O", "1a", 0.5948, 0.9511, 0.22], ["O", "1a", 0.635, 0.4706, 0.9319], ["O", "1a", 0.6583, 0.1869, 0.0616], ["O", "1a", 0.7222, 0.8125, 0.77], ["O", "1a", 0.7319, 0.3635, 0.483], ["O", "1a", 0.7364, 0.7029, 0.2038], ["O", "1a", 0.8692, 0.3647, 0.8396], ["O", "1a", 0.8696, 0.0231, 0.1267], ["O", "1a", 0.8774, 0.9087, 0.5595], ["O", "1a", 0.9541, 0.5513, 0.2674], ["O", "1a", 0.9676, 0.2593, 0.3949]], "relaxed_in": "r²SCAN+U (U = 1.7 eV on Mn and 2.5 eV on Fe)", "starting_structure": "a calculated one from the Materials Project"}, "values": {"gap_slope_with_pressure_meV_per_GPa": 31.5, "gap_slope_with_log_volume_eV": -3.39, "least_direct_gap_slope_with_log_volume_eV": -3.66, "log_moment_slope_with_log_volume": 0.17, "hydrostatic_bulk_modulus_GPa": 108}, "ground_state": {"method": "r²SCAN+U", "program": "dft", "energy_above_hull_meV_per_atom": 75, "band_gap_eV": 0.45, "magnetic_order": "ferrimagnetic"}, "notes_on_the_results": {"notes": ["With 2% less and more volume (steps of 0.02 in ln V), and the shape and atoms relaxed, in the same magnetic order, the pressure changes by +2.23 and −2.07 GPa, which is a bulk modulus of 108 GPa. Each 1% of volume changes a by 0.35%, b by 0.34% and c by 0.33%, and the angles too.", "The r²SCAN+U gap changes by +70 meV when squeezed and by −66 meV when stretched, so dE/d ln V is −3.39 eV and dE/dP is 31.5 meV per GPa.", "The least direct gap changes by +76 meV when squeezed and by −70 meV when stretched, so its dE/d ln V is −3.66 eV and its dE/dP is 34.0 meV per GPa.", "The integral of the spin density's size, which is 0.69 μB per atom, changes by −0.31% when squeezed and by +0.36% when stretched, so d ln m/d ln V is 0.17. The net moment doesn't change.", "The remaining notes are on the crystal's structure and ground state.", "The crystal's relaxation began in space group R3 with 36 atoms in the primitive cell, and didn't keep that symmetry.", "The crystal has moments on Cu, which has no U, and in our tests on such compounds the gap in r²SCAN+U was typically a third of HSE06's."]}, "run_times": {"this_property": ["r²SCAN+U relaxation in a fixed cell, 11 runs (72 atoms, 60 k-points, spin-polarised): from 5.0 min (5 steps) to 26 min (8 steps) on 16 vCPUs, summing to 2.5 h.", "r²SCAN+U single point, 3 runs (36 atoms, spin-polarised): from 58 s (120 k-points) to 1.8 min (5×5×5 k-mesh) on 16 vCPUs, summing to 4.1 min.", "r²SCAN+U single point with band energies, 3 runs (36 atoms, spin-polarised): from 73 s (120 k-points, bands at 51 k-points) to 3.5 min (5×5×5 k-mesh, bands at 52 k-points) on 16 vCPUs, summing to 6.7 min.", "Together these used 43 vCPU-hours."]}}